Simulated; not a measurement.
{"formula": "RhPtSb2", "space_group": "P-3m1", "property": "phonon-limited electrical resistivity", "method": {"name": "Harmonic phonons and their coupling to the electrons by linear response in r²SCAN, without spin–orbit coupling, and then the Boltzmann equation, whose result our own script scales to the converged plasma energy", "program": "dft", "known_error": "In our tests it gave 0.35 to 1.6 times the measured resistivities of 37 compounds, and typically 0.85 times."}, "notes": ["The mesh of phonons stands for a supercell 11 Å wide. The electrons' smearing of 0.4 eV, with which the phonons were calculated, can hide a weak charge-density wave. For the sums over the Fermi surface, the phonons and their coupling were interpolated onto a much denser mesh.", "The resistivity that is given without an axis is the inverse of the conductivity's mean over directions, the mean free path is a mean too, and the plasma energy a root mean square.", "The wire is a square one along the best of three directions at right angles, whose walls scatter every electron diffusely. Wires in other directions may differ: in our two tests on cubic metals, they gave up to 7% more in NiAl, and about twice as much in ReO₃.", "Spin–orbit coupling is left out, which may matter with Pt.", "In our tests on 20 superconductors, λ in r²SCAN was typically 1.5 times the value inferred from experiment."], "caution": "Some of these results are doubtful; see the notes after them.", "values": {"resistivity_300K_microohm_cm": 21, "resistivity_by_axis_300K_microohm_cm": {"a": 19, "c": 27}, "resistivity_rise_300K_percent_per_K": 0.34, "resistivity_77K_microohm_cm": 4.4, "resistivity_of_8nm_wire_along_best_of_three_axes_300K_microohm_cm": 31, "current_weighted_mean_free_path_300K_nm": 5.5, "drude_lifetime_300K_fs": 5.9, "electronic_thermal_conductivity_by_wiedemann_franz_300K_W_per_m_K": 35, "plasma_energy_eV": 6.3, "plasma_energy_by_axis_eV": {"a": 6.5, "c": 5.9}, "root_mean_square_fermi_speed_1e6_m_per_s": 0.83, "states_of_both_spins_at_fermi_level_per_eV_per_atom": 0.44, "electron_phonon_coupling_lambda": 0.7, "transport_electron_phonon_coupling": 0.71, "phonon_energy_below_which_half_of_the_transport_coupling_lies_meV": 8.0, "phonon_energy_below_which_half_of_the_resistivity_at_77K_lies_meV": 7.5}, "structure": {"cell": {"a": 4.073, "c": 5.548}, "sites": [["Rh", "1a", 0, 0, 0], ["Pt", "1b", 0, 0, 0.5], ["Sb", "2d", "1/3", "2/3", 0.2408]], "relaxed_in": "r²SCAN", "starting_structure": "a guess, made by putting other elements into another crystal's structure, and relaxing or resizing it with learned potentials"}, "ground_state": {"method": "r²SCAN", "program": "dft", "energy_above_hull_meV_per_atom": 2, "magnetic_order": "none"}, "notes_on_the_results": {"notes": ["In μΩ cm, the resistivity is 1207 times the transport coupling, λ_tr, over the square of the plasma energy in eV, times 0.98 for how fully 300 K excites the phonons, and times 0.98 for the rest: the current favours the states that scatter least, and the bands change within kT of the Fermi level. The rise with temperature and the value at 77 K are by Ziman's formula, which at 77 K lay 10 to 80% above the full Boltzmann equation in our tests.", "The mean free path isn't scaled to the converged plasma energy, and its convergence with the mesh for the Fermi surface wasn't checked. With an eighth of the points on the mesh for the Fermi surface, the resistivity comes out 1% lower, and the wire's differs by under 1%. The full mesh's density of states is within 3% of the converged one. The phonons' own mesh wasn't refined. At q = (0.5, 0, 0) and q = (0.5, 0, 0.5) in the reciprocal axes of the cell that is given, where a distortion would double the primitive cell, the phonons are merely interpolated, so an instability there could be missed."]}, "run_times": {"this_property": ["r²SCAN single point (4 atoms, 144 k-points): 3 s on 4 vCPUs (Intel Xeon).", "r²SCAN relaxation (4 atoms, 486 k-points, 4 steps): 19 s on 4 vCPUs (Intel Xeon).", "r²SCAN relaxation (4 atoms, 3,072 k-points, 4 steps): 18 s on 16 vCPUs (Intel Xeon).", "r²SCAN DFPT electron–phonon coupling with its ground state, Boltzmann resistivity and Eliashberg equations (4 atoms, 486 k-points, 18-point q-mesh, 9,216-point fine k- and q-mesh): 23 min on 16 vCPUs (Intel Xeon).", "Together these used 6.1 vCPU-hours."]}}